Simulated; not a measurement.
{"formula": "GeN2", "space_group": "Pa-3", "property": "point defect", "of": {"defect": "S on N's site"}, "method": {"name": "r²SCAN supercell at one k-point, searched from several starting structures in PBEsol, corrected for its size, and set against HSE06's band edges", "program": "VASP 6.6.1, with our DFT code for the band edges and the permittivity, and pydefect 0.10.1 for the correction"}, "notes": ["Charges from +1 to −1 were calculated, in a supercell of 108 atoms whose images lie 10.5 Å apart. There, at one mean-value k-point, away from Γ, VASP relaxed ten defect structures with PBEsol, and then, with r²SCAN, the best at each charge that the defect held. A relaxation stops, often at its first step in the second functional, once it is predicted to gain under 4 meV more in the first or 8 meV in the second, and that gain is counted. One that runs out of steps may have up to 50 meV left. The size correction (after Kumagai and Oba) uses a static permittivity of 14.8.", "The remaining notes are on the crystal's structure and ground state.", "The gap in r²SCAN is typically 20 to 30% too narrow, by our tests."], "caution": "Some of these results are doubtful; see the notes after them.", "structure": {"cell": {"a": 4.678}, "sites": [["Ge", "4a", 0, 0, 0], ["N", "8c", 0.4103, 0.4103, 0.4103]], "relaxed_in": "r²SCAN", "starting_structure": "a calculated one from the Open Quantum Materials Database"}, "values": {"host_band_gap_eV": 3.86, "stable_charges": [1], "further_charges_may_be_stable": true, "transition_levels": [], "formation_energy_with_fermi_level_at_valence_band_top_eV": {"+1": 2.08}, "formation_energy_with_fermi_level_in_mid_gap_eV": 4.01, "growth_for_these_energies": {"chemical_potentials_from_elements_at_0_K_eV": {"S": -0.41, "N": 0.0}, "in_equilibrium_with": ["the phases into which the crystal would decompose, in its place", "solid Ge₃N₄ from the Materials Project", "solid GeS₂ from the Materials Project"]}}, "ground_state": {"method": "r²SCAN", "program": "our DFT code", "energy_above_hull_meV_per_atom": 325, "magnetic_order": "none"}, "notes_on_the_results": {"notes": ["Aligned by the mean electrostatic potential, HSE06's valence-band top lies 0.52 eV below r²SCAN's, and its conduction-band bottom 0.35 eV above r²SCAN's, whose gap is 2.99 eV with the supercell's settings. Unless it is said below, a deep level stays put while those edges move, so its depth changes by that edge's shift.", "At a charge of +1, it has 1 N at 1.61 Å, where N had 1 N at 1.45 Å. At a charge of −1, it has 3 Ge at 2.12 Å and 1 N at 2.31 Å, where N had 1 N at 1.45 Å and 3 Ge at 2.01 Å.", "By these energies the crystal can't form from N₂ at 1000 K and 1 bar (−1.03 eV for N), so, of the growths that its competing phases allow, the one that needs the least of that gas is taken, whether or not it is the best. These energies put the crystal 322 meV per atom above its competing phases of other formulas, so it is taken as level with them, which narrows the chemical potentials' range or fixes them.", "The following capture's numbers are only for information, and aren't settled, since the energy of one of its two charges isn't. At a charge of −1 the defect can capture a hole from the valence-band top, which frees 2.70 eV. The atoms then move, by 1.6 amu^½ Å in mass-weighted distance, and give 1.09 eV to phonons, so the emission peaks at 1.61 eV. Of that relaxation, 0.16 eV is the correction for the cell's size, mostly for the ions' polarisation beyond it. The motion and its forces are only those within the cell. By the forces that set off that motion, the phonons' mean energy is 59 meV, and so the Huang–Rhys factor is 18. That makes the band 0.60 eV wide at half its height in the cold, and 0.66 eV at 300 K. The two states' parabolas cross 0.60 eV up, which is the classical barrier to capture without light. Any error in HSE06's gap passes into these energies. This capture is at the level (0/−1), 2.70 eV above the valence-band top and 1.16 eV below the conduction-band bottom. That isn't among the levels above, since the state at a charge of 0 misses being stable by 0.17 eV where it comes nearest. In that state, with one unpaired electron and 79% of the atoms' spin on one N and one S, it has 1 N at 1.94 Å and 3 Ge at 2.13 Å, where N had 1 N at 1.45 Å and 3 Ge at 2.01 Å.", "At a charge of −1, but for the move of the conduction-band bottom to HSE06's, electrons are bound hardly more deeply than in the perfect crystal, if at all, and may lie on the host. So that charge isn't counted. Whether a charge more negative than +1 is stable isn't known, since that turns on an energy that this method can't give.", "These numbers aren't settled, and are only for information. With the Fermi level at the valence-band top, the formation energy came out at 5.13 eV at a charge of 0 and 7.83 eV at −1. Counted from the valence-band top, the runs put the level (+1/−1) at 2.87 eV.", "No growth is in equilibrium with so unstable a crystal. Its own atoms' chemical potentials are on average 0.32 eV higher than those that are used, and one element's may be many times that, which would shift the formation energies, but not the levels.", "Only the nearest neighbours are listed, so longer bonds may be left out. HSE06 often makes so wide a gap too narrow, by a few tenths of an eV or, in the widest, by over 2 eV, so levels may lie further from one edge or both than is given, and one just inside the true gap may be missed. The edges' error also passes into the formation energies of charged states, and of those with a shallow or localised carrier."], "on_the_method": {"known_error": "Twenty donors' levels were 0.15 eV from measured ones on average, but the seven deeper than 0.1 eV were 0.4 off and the worst 1.4; formation energies were 0.5 eV off for Schottky and Frenkel pairs, nearly all in halides, and a like calculation of neutral oxygen vacancies was 0.8 eV off."}}, "run_times": {"this_property": ["Our DFT code, r²SCAN single point (12 atoms, 5×5×5 k-mesh): 8 s on 4 vCPUs (Intel Xeon).", "Our DFT code, HSE06 single point with band energies, 2 runs (12 atoms, 5×5×5 k-mesh): 10 s (bands at 1 k-point) and 20 s (bands at 2 k-points) on 16 vCPUs (Intel Xeon).", "Our DFT code, r²SCAN single point with band energies (12 atoms, 250 k-points, bands at 4 k-points): 6 s on 4 vCPUs (Intel Xeon 6975P-C).", "Our DFT code, r²SCAN DFPT Γ-point phonons, permittivity and Born charges with their ground state (12 atoms, 5×5×5 k-mesh, further k-points of its own for the field's response): 16 s on 16 vCPUs (AMD EPYC).", "pydefect, finite-size charge corrections, 10 runs: 2 to 3 s each on 4 vCPUs, summing to 23 s.", "Its runs, timed or not, include those on the perfect crystal, and any on an element, but not those behind its hull of competing phases."]}}